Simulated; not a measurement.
{"formula": "Cu2InAlSeS3", "space_group": "P1", "property": "surface energy and band edges", "of": {"face": "(1 0 -1)", "terminations": ["S, with In at 0.65 Å, S at 1.28 Å and Al at 1.80 Å beneath it as cut", "Cu, with Se at 0.78 Å beneath it as cut"]}, "method": {"name": "r²SCAN on a slab, with HSE06 for the band edges that are marked so", "program": "dft", "known_error": "In our tests on ten faces, ionisation energies were on average 0.4 eV off in HSE06 and 0.8 in r²SCAN, and up to 1.1 and 1.7 too low (MgO), and seven faces' affinities 0.3 and 0.4 eV off on average, and up to 0.9 and 1.2; the surface energy is untested."}, "notes": ["The cut breaks 9.0 Cu–S (2.29 to 2.32 Å) and 3.0 In–Se (2.57 Å) bonds per nm², for the two new faces together.", "The slab's two sides differ, so its energy and stress are their means, and any pair of numbers is in the order of the terminations.", "The slab is bare and stoichiometric. A learned potential (PET-OMat) chose its cut and starting positions, from which r²SCAN relaxed it, with its middle held. A reconstruction may have been missed.", "The remaining notes are on the crystal's structure and ground state.", "r²SCAN puts Cu's and Ag's filled d levels too high, so such a compound's gap is typically 0.6 to 1.1 eV too narrow, and can close."], "caution": "Some of these results are doubtful; see the notes after them.", "values": {"mean_surface_energy_J_per_m2": 0.51, "ionisation_energy_eV": [5.38, 5.36], "electron_affinity_eV": [4.35, 4.33], "ionisation_energy_hse06_eV": [6.0, 6.04], "electron_affinity_hse06_eV": [4.13, 4.16], "mean_tensile_surface_stress_averaged_over_directions_N_per_m": 0.1, "outer_atoms_move_out_from_slab_middle_A": [{"S": 0.01}, {"Cu": -1.01}]}, "structure": {"cell": {"a": 5.475, "b": 5.48, "c": 6.693, "alpha": 113.85, "beta": 114.16, "gamma": 90.2}, "sites": [["Cu", "1a", 0, 0, 0], ["Cu", "1a", 0.2052, 0.7333, 0.4714], ["In", "1a", 0.7319, 0.26, 0.4843], ["Al", "1a", 0.4743, 0.516, 0.9921], ["Se", "1a", 0.5916, 0.1204, 0.7517], ["S", "1a", 0.1283, 0.6495, 0.753], ["S", "1a", 0.3371, 0.392, 0.2228], ["S", "1a", 0.8527, 0.8568, 0.2224]], "relaxed_in": "r²SCAN", "starting_structure": "a calculated one from the Open Quantum Materials Database", "slab": {"atoms": 40, "thickness_A": 24.5, "surface_cell": {"a": 5.48, "b": 6.69, "gamma": 114.0}}}, "ground_state": {"method": "r²SCAN", "program": "dft", "energy_above_hull_meV_per_atom": 25, "magnetic_order": "none"}, "notes_on_the_results": {"notes": ["Relaxing moves Cu atoms by up to 1.2 Å, so the values are of a face that has rearranged, and may no longer end as it was cut.", "Another cut of this face gives 0.52 J/m², as the mean of its two sides."]}, "run_times": {"this_property": ["The learned potential PET-OMat, first guess at the structure, which DFT may not use (8 atoms): 8 s on 4 vCPUs (Intel Xeon).", "The learned potential PET-OMat, screening and relaxations of candidate slabs, 3 runs (at most 128 atoms): from 55 s (1 face) to 5.6 min (14 faces) on 16 vCPUs, summing to 7.7 min.", "r²SCAN single point, 10 runs (40 atoms, 12 k-points, cell with vacuum): 21 to 41 s each on 16 vCPUs (AMD EPYC), summing to 4.6 min.", "r²SCAN single point, 13 runs: from 14 s (8 atoms, 60 k-points) to 64 s (24 atoms, 12 k-points, cell with vacuum) on 4 vCPUs (AMD EPYC), summing to 8.2 min.", "r²SCAN relaxation in a fixed cell, 10 runs (9 k-points, cell with vacuum, 5 steps): from 22 s (24 atoms) to 47 s (40 atoms) on 16 vCPUs (AMD EPYC), summing to 5.1 min.", "r²SCAN single point with band energies, 5 runs (40 atoms, 12 k-points, bands at 29 k-points, cell with vacuum): 69 to 91 s each on 16 vCPUs (AMD EPYC), summing to 6.3 min.", "r²SCAN single point with band energies, 2 runs (8 atoms, bands at 1 k-point): 14 s (48 k-points) and 22 s (100 k-points) on 4 vCPUs (AMD EPYC).", "HSE06 single point with band energies (8 atoms, 100 k-points, bands at 1 k-point): 38 s on 16 vCPUs (AMD EPYC).", "HSE06 single point, 5 runs (24 atoms, 6 k-points, cell with vacuum): 4.2 to 7.3 min each on 16 vCPUs (AMD EPYC), summing to 27 min.", "Together these used 14 vCPU-hours.", "These runs were for 5 cuts of its faces together."]}}